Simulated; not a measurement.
{"formula": "Ba4Cu6F19", "space_group": "I23", "property": "orbital make-up of the electronic states", "method": {"name": "r²SCAN+U (U = 3 eV on Cu), with Löwdin's projections of the states", "program": "our DFT code", "known_error": "In our tests on eleven compounds of Cr to Ni, VASP's U, which acts on other orbitals than our DFT code's, gave the d states 1 to 9 points more of the valence edge, in one made the lowest empty state another band's, and moved the d states' centre up by up to 0.4 eV and the anion's p down by up to 0.6 in the five where those were compared, while another choice of orbitals often changes a share by 10 to 60% of itself."}, "notes": ["Our DFT code projects the states on free atoms' orbitals, made orthogonal by Löwdin's method, and our own script averages over energy, so counts and shares are approximate.", "A shell's centre is the mean energy of the middle 80% of its filled states, over all its element's atoms, and its marks are the means around their 10% and 90% points. Its count includes its share of the bonds, so a formally empty shell has one too.", "What a shell has below the lowest energy that is counted, as in the 2s bands of N, O and F, is left out, so its count can be short.", "Energies are from the Fermi level, and states are counted down to −12 eV, or −17 for Ba 5p. A shell may have gaps between its marks, so its centre is a mean and needn't be a level. Weight in a distant band can pull a mark far out, and the centre too.", "The U lowers the filled states of the shell that it acts on and raises the empty ones, so these figures depend on its size.", "Densities of states are of both spins, and are converged to about 5%, except beside narrow peaks and in dips. Those at the Fermi level are averaged over about 0.1 eV, so beside a steep edge they take in its tail.", "The rest of the states lies in shells that aren't named, such as most elements' outer s, or in no orbital, as between the atoms. Most metals' empty p shells aren't projected on, so their neighbours' counts and shares take in part of that weight.", "The empty d shell of Ba is projected on for the shares, and not for the counts.", "The d shell of Ba is wide enough to take in part of the neighbours' states, so its weight at the Fermi level can be too high.", "These states are calculated without spin–orbit coupling, which would split Ba 5p.", "The remaining notes are on the crystal's structure and ground state.", "r²SCAN+U can choose the wrong magnetic order, or give one to a crystal that really has none."], "caution": "The crystal's structure or ground state is in some doubt; see the notes after the results.", "values": {"filled_shells": {"Ba 5p": {"electrons_per_atom": 6.0, "centre_eV": -12.39, "lower_mark_eV": -12.5, "upper_mark_eV": -11.1}, "Cu 3d": {"electrons_per_atom": 9.2, "centre_eV": -4.67, "lower_mark_eV": -7.1, "upper_mark_eV": -2.8}, "F 2p": {"electrons_per_atom": 5.7, "centre_eV": -5.48, "lower_mark_eV": -7.2, "upper_mark_eV": -3.7}}, "states_at_the_fermi_level_per_eV_per_atom": 0.24, "mean_states_per_eV_per_atom_in_ranges_from_the_fermi_level": {"−1.5 to 0 eV": 0.023, "−0.3 to 0 eV": 0.11, "0 to 0.3 eV": 0.44, "0 to 1.5 eV": 0.12}, "shares_at_the_fermi_level_percent": {"Cu 3d": 82, "F 2p": 13, "Ba 5d": 1, "the rest": 4}, "states_at_the_fermi_level_per_eV_per_atom_of_its_element": {"Ba 5d": 0.013, "Cu 3d": 0.96, "F 2p": 0.05}}, "structure": {"cell": {"a": 9.406}, "sites": [["Ba", "8c", 0.1653, 0.1653, 0.1653], ["Cu", "12e", 0.1621, 0.5, 0], ["F", "2a", 0, 0, 0], ["F", "12d", 0.3394, 0, 0], ["F", "24f", 0.0386, 0.3002, 0.6731]], "relaxed_in": "r²SCAN+U (U = 3 eV on Cu)", "starting_structure": "a calculated one from the Alexandria database"}, "ground_state": {"method": "r²SCAN+U", "program": "our DFT code", "energy_above_hull_meV_per_atom": 25, "magnetic_order": "ferromagnetic"}, "notes_on_the_results": {"notes": ["Within 1.5 eV of the Fermi level the density of states, per eV and atom and averaged over about 0.1 eV, is highest (0.56) at +0.25 eV. It stays above half of that from +0.08 to +0.38 eV. Unaveraged, it is under 0.002, as in a gap or a very light band, from about −2.32 to −0.22 eV.", "The remaining notes are on the crystal's structure and ground state.", "The lowest calculated mixture of competing phases rests on the fitted energy of Cu, with which that metal's compounds are usually off by 0.1 eV for each of its atoms, and seldom by over 0.3. Alloys and other metal-rich compounds of Cu are left out in r²SCAN+U, and one of them might lower the mixture.", "The electrons with a U may settle in several states, and this is the lowest that a search found in this cell.", "The ground state's Fermi level lies about 0.2 eV above a gap of about 2.2 eV, with 1 electron between them for every 29 atoms. A functional without exact exchange, or a high symmetry, can spread out a carrier that the real crystal traps.", "The crystal comes out as a metal with its U, which suits insulators: a U favours moments, and an order of charges or orbitals that would open a gap can be missed."]}, "run_times": {"this_property": ["Our DFT code, r²SCAN+U single point with density of states, 2 runs (29 atoms, 6×6×6 k-mesh, 10×10×10 k-mesh for the density of states, spin-polarised): 2.2 to 2.6 min each on 16 vCPUs (AMD EPYC).", "Of these, the runs added for the analysis of the shells (methods run: r²SCAN+U) used 35 vCPU-minutes.", "Of these, the runs added for the analysis of the Fermi level (methods run: r²SCAN+U) used 42 vCPU-minutes.", "A calculation may also rest on runs that weren't added for it."]}}